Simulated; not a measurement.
{"material": "amorphous SiO₂/largely crystalline HfO₂ with an oxide layer of 50% Be and 50% V, at 10.9×10¹⁴ cations/cm²", "family": "thinner and thicker dipole layers between amorphous silica and largely crystalline hafnia", "design": {"dopant": "V", "codopant": "Be", "share": 50, "cations": 12}, "added_cations_1e14_per_cm2": {"Be": 5.44, "V": 5.44}, "method": "Learned potentials made this structure. NEP89 quenched the two films, and PET-MAD relaxed them, and then, with every mass set to 25 u, melted the middle of the stack at 5000 K, held it at 3200 K for 4.5 ps, cooled it to 1400 K in 9 ps and then to 100 K, and relaxed it. r²SCAN at 500 eV (PAW, Γ point, dipole correction) then relaxed it for up to 12 steps, towards 0.12 eV/Å. Atoms tagged 0 stayed where the potentials put them, and those tagged 2 moved as one body. The undoped stacks' and crystalline oxides' values were calculated beforehand in the DFT code, with the same PAW files. A threshold shift is the vacuum step of a blank, which is the same stack with a layer of HfO₂, less this stack's. The blank's layer has as many cations as this one. What HSE06 adds to the blank is taken from a blank with eight. No cell was tested for whether bonds still join the silica to the hafnia.", "check_against_measurements": "At this dose the method failed its check. With La, Al and Y, mean shifts from the blank were 0.37 V off, where predicting no shift gives 0.29, though the three came out in the measured order. From the stack with no layer, which wasn't the check's zero, they were 0.20 V off. The measured values were interpolated or scaled from other doses, and the other elements and quantities are unchecked at this one. No measured shift was compared for Be. No measured shift was compared for V.", "limits": "There is no silicon channel, gate metal or fixed charge, and the layer was put at the interface by hand. The potentials have no explicit long-range electrostatics. PET-MAD's energies favour large dipoles more than r²SCAN's do, so it probably exaggerates differences between layers. The slab's free faces can set its gap. The melt's height is fixed by an assumed volume for each oxide, which the added thickness mostly repeats.", "note": "This is one small glass. Its step scatters from glass to glass by 0.6 to 1.2 V, depending on the layer, so only the mean of many is a prediction. A state's shares are as the DFT code divides it among the atoms, and another division would give other shares.", "zero_of_the_shifts": "The blank only adds HfO₂ to HfO₂, which should shift nothing, yet its vacuum step lies 0.41 ± 0.05 V from that of the stack with no layer, for an unknown cause. So the zero of these shifts is unsure by about that much, and those from the blank were mostly more negative than the measured ones. This layer's mean shift is negative from the blank and positive from the stack with no layer, so the calculation doesn't show which way it moves a threshold.", "threshold_shift_of_all_cells_V": {"mean": -0.042, "standard_error": 0.078, "cells": 124, "mean_from_the_stack_with_no_layer": 0.357}, "r2SCAN": {"vacuum_step_hafnia_less_silica_eV": -2.404, "slab_gap_eV": 1.595, "highest_filled_state_shares": {"O": 0.94, "Si": 0.03, "Hf": 0.0, "V": 0.01, "Be": 0.01}, "lowest_empty_state_shares": {"O": 0.24, "Si": 0.0, "Hf": 0.02, "V": 0.74, "Be": 0.01}, "threshold_shift_V": 0.677, "largest_force_left_eV_per_angstrom": 0.117, "dopants": {"Be": {"effective_coordination_number": 3.36, "oxygen_bond_angstrom": 1.609, "share_of_its_oxygens_on_Si": 0.21, "share_of_its_oxygens_on_Hf": 0.47}, "V": {"effective_coordination_number": 3.54, "oxygen_bond_angstrom": 1.702, "share_of_its_oxygens_on_Si": 0.0, "share_of_its_oxygens_on_Hf": 0.52}}, "Si_O_Si_bridges": 46, "oxygens_on_one_Si": 4, "O_O_bonds": 0}, "structure_from_the_learned_potentials": {"cell_angstrom": [10.5, 10.5, 30.0], "elements": "O O O Si O Si Si Si Si O O O Si O O Si O O Si O Si O O Si O Si O Si O Si O O O O O Si O O Si O Si O O O O O O Si O O O O O O O Si O Si Si Si Si O Si O O O O O Si O O O O Hf O Hf Hf O O O O O O O O O Hf Hf O O O Hf O Hf O O O O Hf O Hf O O O Hf O Hf Hf O O O O Hf Hf Hf O Hf Hf O Hf O O O Hf Hf Hf O O O Hf O Hf O O O O O O O O Hf O O O V V O O O O O O Be Be V O O O O O Be Be Be O O V O O V Be O V O O O O O", "tags": "101001111001011111000011000010001111110101010010000100011110101101010100221221221222211121211122222122112111212212211112111122121221112121111222111111111111111111111111111111111", "positions_angstrom": [[3.202, 5.74, 9.689], [8.64, 5.703, 7.578], [2.286, 9.829, 9.207], [5.654, 4.928, 6.768], [6.681, 10.021, 8.877], [5.97, 0.938, 9.139], [0.949, 4.048, 11.961], [2.164, 6.914, 12.408], [1.831, 4.943, 9.235], [6.353, 4.644, 8.214], [8.553, 8.902, 7.459], [1.539, 2.557, 12.274], [1.719, 0.686, 8.559], [8.38, 1.058, 11.938], [8.32, 6.172, 11.875], [9.242, 10.298, 11.438], [4.569, 0.566, 9.83], [0.259, 0.16, 11.841], [2.967, 1.622, 5.99], [2.766, 3.223, 5.679], [8.082, 9.222, 8.957], [2.188, 3.916, 8.047], [7.849, 7.846, 9.812], [1.482, 1.141, 11.456], [8.873, 7.211, 5.431], [7.969, 4.474, 8.425], [9.904, 9.843, 5.419], [2.728, 4.519, 6.632], [9.873, 4.131, 12.273], [0.227, 0.651, 5.96], [0.451, 7.987, 6.8], [4.494, 1.259, 5.496], [7.378, 3.549, 12.072], [9.145, 10.115, 9.807], [8.502, 4.479, 9.922], [2.968, 7.37, 9.623], [1.367, 1.568, 9.868], [6.29, 7.734, 11.949], [8.563, 2.838, 6.037], [2.824, 0.188, 11.615], [8.208, 5.837, 6.007], [6.784, 1.948, 10.082], [2.876, 1.287, 7.584], [1.115, 1.164, 14.616], [8.455, 3.114, 7.65], [5.592, 3.574, 5.903], [1.542, 7.853, 13.539], [9.53, 8.482, 6.246], [0.432, 0.506, 7.575], [6.58, 5.996, 5.96], [1.726, 0.815, 5.297], [1.874, 7.47, 10.893], [4.114, 5.325, 6.894], [0.811, 6.047, 8.586], [7.326, 1.817, 5.621], [7.812, 7.648, 11.436], [4.821, 9.485, 13.238], [3.502, 9.981, 10.296], [5.135, 7.96, 13.041], [1.43, 6.865, 7.334], [7.057, 1.981, 11.706], [1.761, 5.754, 6.183], [8.496, 4.592, 11.545], [1.057, 4.194, 10.37], [8.563, 4.352, 5.351], [3.82, 6.921, 12.731], [5.712, 1.647, 7.735], [4.078, 8.445, 10.195], [5.797, 2.002, 6.164], [8.718, 8.867, 12.06], [2.737, 7.598, 7.965], [9.898, 2.016, 5.656], [8.078, 2.982, 22.889], [9.551, 9.981, 24.274], [5.502, 8.327, 16.663], [9.553, 2.981, 24.274], [1.714, 8.231, 23.171], [9.519, 5.451, 17.952], [0.347, 4.729, 24.641], [2.827, 6.481, 22.886], [6.653, 1.271, 20.948], [5.548, 6.483, 22.692], [8.406, 1.232, 24.702], [3.155, 4.731, 24.7], [8.076, 6.484, 22.89], [1.38, 6.509, 19.254], [5.126, 2.914, 20.636], [2.72, 8.111, 19.302], [0.346, 8.232, 24.644], [7.113, 6.663, 19.275], [5.547, 9.982, 22.693], [5.428, 9.93, 20.536], [4.162, 4.715, 20.903], [0.005, 6.627, 20.658], [0.301, 2.98, 22.686], [5.595, 1.231, 24.649], [2.829, 2.982, 22.885], [8.407, 8.234, 24.703], [4.301, 2.98, 24.276], [4.131, 1.092, 20.688], [6.964, 1.233, 23.178], [3.154, 1.232, 24.699], [0.636, 9.601, 16.299], [2.791, 8.126, 17.321], [6.966, 4.732, 23.176], [1.389, 1.248, 20.884], [5.393, 6.482, 20.556], [8.008, 1.093, 19.218], [0.298, 9.98, 22.687], [6.674, 4.657, 20.959], [0.299, 6.482, 22.687], [8.408, 4.734, 24.701], [1.841, 7.856, 15.521], [6.962, 8.233, 23.179], [1.716, 4.73, 23.171], [5.061, 0.391, 16.637], [2.687, 4.781, 19.434], [2.659, 1.158, 19.199], [9.378, 4.921, 20.617], [4.298, 9.981, 24.277], [1.362, 8.286, 21.075], [6.674, 8.206, 21.134], [1.417, 4.639, 21.051], [7.837, 4.748, 19.242], [1.715, 1.232, 23.17], [9.552, 6.482, 24.273], [1.378, 9.783, 19.015], [5.596, 4.731, 24.646], [5.853, 1.382, 12.501], [4.299, 6.48, 24.276], [5.55, 2.981, 22.692], [0.013, 9.999, 20.533], [2.996, 6.166, 15.274], [1.102, 3.036, 18.992], [3.154, 8.231, 24.698], [7.547, 1.601, 17.155], [0.346, 1.232, 24.641], [4.222, 8.232, 20.713], [3.971, 6.338, 19.048], [7.346, 4.364, 17.125], [10.402, 2.977, 20.636], [2.826, 9.982, 22.886], [8.075, 9.982, 22.89], [5.594, 8.231, 24.651], [0.153, 3.955, 17.667], [4.326, 9.503, 16.888], [3.653, 2.981, 19.105], [9.595, 8.208, 17.716], [4.585, 4.456, 13.844], [9.614, 0.057, 18.669], [10.277, 3.164, 16.382], [1.697, 4.792, 17.33], [4.84, 0.531, 13.207], [6.314, 7.447, 15.681], [6.523, 2.926, 17.194], [5.496, 7.072, 14.406], [2.582, 3.528, 15.298], [9.282, 8.24, 20.386], [7.784, 7.035, 15.992], [6.4, 2.998, 19.0], [2.404, 4.909, 15.928], [10.483, 9.605, 17.758], [7.676, 8.228, 19.877], [0.082, 6.785, 15.733], [9.079, 3.03, 18.993], [4.084, 3.095, 14.711], [3.087, 9.615, 15.382], [4.016, 9.918, 18.792], [1.799, 0.36, 15.783], [4.217, 5.982, 14.198], [2.295, 1.229, 17.195], [9.271, 6.88, 16.789], [7.049, 9.761, 19.289], [5.168, 3.057, 16.16], [3.952, 1.539, 14.097], [1.735, 5.329, 12.599], [9.32, 1.218, 20.862]]}, "structure_after_r2SCAN": {"cell_angstrom": [10.5, 10.5, 30.0], "elements": "O O O Si O Si Si Si Si O O O Si O O Si O O Si O Si O O Si O Si O Si O Si O O O O O Si O O Si O Si O O O O O O Si O O O O O O O Si O Si Si Si Si O Si O O O O O Si O O O O Hf O Hf Hf O O O O O O O O O Hf Hf O O O Hf O Hf O O O O Hf O Hf O O O Hf O Hf Hf O O O O Hf Hf Hf O Hf Hf O Hf O O O Hf Hf Hf O O O Hf O Hf O O O O O O O O Hf O O O V V O O O O O O Be Be V O O O O O Be Be Be O O V O O V Be O V O O O O O", "tags": "101001111001011111000011000010001111110101010010000100011110101101010100221221221222211121211122222122112111212212211112111122121221112121111222111111111111111111111111111111111", "positions_angstrom": [[3.172, 5.735, 9.72], [8.64, 5.703, 7.578], [2.268, 9.816, 9.201], [5.654, 4.928, 6.768], [6.681, 10.021, 8.877], [5.949, 0.926, 9.133], [0.897, 4.015, 11.938], [2.07, 6.884, 12.38], [1.817, 4.93, 9.234], [6.353, 4.644, 8.214], [8.553, 8.902, 7.459], [1.489, 2.529, 12.282], [1.719, 0.686, 8.559], [8.35, 1.025, 11.948], [8.249, 6.146, 11.876], [9.216, 10.266, 11.451], [4.55, 0.537, 9.824], [0.238, 0.124, 11.858], [2.967, 1.622, 5.99], [2.766, 3.223, 5.679], [8.082, 9.222, 8.957], [2.188, 3.916, 8.047], [7.786, 7.856, 9.831], [1.455, 1.109, 11.46], [8.873, 7.211, 5.431], [7.969, 4.474, 8.425], [9.904, 9.843, 5.419], [2.728, 4.519, 6.632], [9.827, 4.113, 12.264], [0.227, 0.651, 5.96], [0.451, 7.987, 6.8], [4.494, 1.259, 5.496], [7.337, 3.509, 12.094], [9.148, 10.088, 9.824], [8.472, 4.453, 9.933], [2.936, 7.36, 9.622], [1.355, 1.546, 9.881], [6.235, 7.696, 12.025], [8.563, 2.838, 6.037], [2.806, 0.164, 11.614], [8.208, 5.837, 6.007], [6.734, 1.92, 10.117], [2.876, 1.287, 7.584], [0.871, 1.039, 14.644], [8.455, 3.114, 7.65], [5.592, 3.574, 5.903], [1.4, 7.773, 13.537], [9.53, 8.482, 6.246], [0.432, 0.506, 7.575], [6.58, 5.996, 5.96], [1.726, 0.815, 5.297], [1.815, 7.473, 10.88], [4.114, 5.325, 6.894], [0.811, 6.047, 8.586], [7.326, 1.817, 5.621], [7.747, 7.631, 11.447], [4.731, 9.421, 13.311], [3.48, 9.962, 10.288], [5.041, 7.896, 13.083], [1.43, 6.865, 7.334], [7.014, 1.937, 11.732], [1.761, 5.754, 6.183], [8.44, 4.565, 11.549], [1.028, 4.167, 10.353], [8.563, 4.352, 5.351], [3.709, 6.884, 12.754], [5.712, 1.647, 7.735], [4.043, 8.423, 10.224], [5.797, 2.002, 6.164], [8.667, 8.843, 12.074], [2.737, 7.598, 7.965], [9.898, 2.016, 5.656], [7.627, 2.748, 22.934], [9.101, 9.747, 24.318], [5.23, 8.231, 16.721], [9.102, 2.747, 24.318], [1.263, 7.997, 23.215], [9.2, 5.255, 17.985], [-0.104, 4.495, 24.686], [2.376, 6.247, 22.931], [6.241, 1.052, 20.986], [5.097, 6.249, 22.737], [7.955, 0.998, 24.747], [2.704, 4.497, 24.745], [7.625, 6.25, 22.935], [1.016, 6.28, 19.305], [4.751, 2.688, 20.666], [2.349, 7.882, 19.326], [-0.104, 7.998, 24.689], [6.741, 6.433, 19.34], [5.096, 9.747, 22.738], [5.031, 9.71, 20.581], [3.762, 4.496, 20.96], [-0.388, 6.401, 20.689], [-0.15, 2.746, 22.73], [5.145, 0.997, 24.694], [2.379, 2.747, 22.93], [7.956, 7.999, 24.747], [3.85, 2.746, 24.321], [3.728, 0.867, 20.756], [6.514, 0.998, 23.222], [2.703, 0.998, 24.744], [0.334, 9.448, 16.32], [2.502, 7.958, 17.352], [6.515, 4.498, 23.221], [0.977, 1.022, 20.924], [5.002, 6.252, 20.594], [7.627, 0.863, 19.236], [-0.153, 9.746, 22.732], [6.266, 4.404, 20.987], [-0.152, 6.248, 22.732], [7.957, 4.5, 24.746], [1.576, 7.698, 15.508], [6.512, 7.999, 23.224], [1.266, 4.496, 23.215], [4.695, 0.298, 16.799], [2.316, 4.554, 19.497], [2.284, 0.944, 19.262], [8.98, 4.707, 20.659], [3.847, 9.747, 24.322], [0.944, 8.066, 21.113], [6.263, 7.979, 21.179], [1.007, 4.409, 21.097], [7.463, 4.523, 19.275], [1.264, 0.998, 23.215], [9.101, 6.248, 24.318], [1.005, 9.562, 19.047], [5.145, 4.497, 24.691], [5.826, 1.322, 12.557], [3.848, 6.246, 24.321], [5.1, 2.746, 22.737], [-0.391, 9.774, 20.562], [2.758, 6.028, 15.313], [0.75, 2.833, 19.031], [2.703, 7.997, 24.743], [7.232, 1.373, 17.192], [-0.104, 0.998, 24.686], [3.815, 8.006, 20.758], [3.604, 6.111, 19.089], [7.028, 4.149, 17.195], [10.01, 2.75, 20.663], [2.375, 9.748, 22.931], [7.624, 9.748, 22.934], [5.144, 7.997, 24.696], [-0.165, 3.758, 17.694], [4.007, 9.363, 16.954], [3.29, 2.757, 19.162], [9.366, 8.002, 17.796], [4.374, 4.375, 13.861], [9.257, -0.14, 18.694], [9.94, 2.978, 16.406], [1.383, 4.586, 17.337], [4.76, 0.467, 13.191], [6.068, 7.347, 15.762], [6.205, 2.702, 17.205], [5.314, 6.981, 14.459], [2.333, 3.388, 15.287], [8.875, 8.013, 20.432], [7.519, 6.888, 16.095], [6.03, 2.752, 19.013], [2.141, 4.755, 15.947], [10.187, 9.426, 17.798], [7.284, 8.001, 19.937], [-0.172, 6.631, 15.765], [8.737, 2.828, 19.022], [3.84, 2.99, 14.674], [2.813, 9.491, 15.437], [3.653, 9.711, 18.861], [1.492, 0.209, 15.83], [4.016, 5.9, 14.218], [1.946, 1.061, 17.26], [9.022, 6.7, 16.842], [6.68, 9.533, 19.353], [4.885, 2.916, 16.152], [3.786, 1.444, 14.028], [1.674, 5.301, 12.576], [8.911, 0.99, 20.897]]}, "run_times": ["melt and quench of 2 cells with the learned potential PET-MAD, 64 runs (177 atoms): 2,160 to 5,797 s each on 4 vCPUs (AMD EPYC, Intel Xeon).", "r²SCAN relaxation, 128 runs (177 atoms): 133 to 955 s each on 16 vCPUs (AMD EPYC, Intel Xeon).", "HSE06 single point, 4 runs (177 atoms): 702 to 1,275 s each on 16 vCPUs (AMD EPYC, Intel Xeon)."]}